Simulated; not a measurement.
{"title": "SiCl₂(g) → SiCl₂*, at a bare C atom at a step's edge on otherwise H-covered 4H-SiC(0001) with bilayer steps", "sort": "addition to dangling bonds", "process": "epitaxy on 4H-SiC from the vapour, or its doping, pretreatment or contamination", "equation": "SiCl₂(g) → SiCl₂*", "surface": "H-covered 4H-SiC(0001) with bilayer steps: the face that ends in Si, with a strip of the top bilayer, four zigzag chains wide, that runs along ⟨11-20⟩ and repeats every eight. The slab is two atomic layers thinner between the strips. The site is at the edge that ends in atoms with one dangling bond each. At the other edge, a top atom of Si is bonded to the lower terrace, and one of C bears two H. The terraces are far narrower than an off-axis wafer's, and only one of the polytype's two sorts of bilayer is on top. Each dangling bond bears H, except at the reacting site. The site is two neighbouring atoms of a step's edge (C and C), of which the first bears nothing and the second H. The step takes place at the first of those two atoms. What it costs to uncover a site isn't counted. In the equation, * marks a group on the surface.", "molecules": ["dichlorosilylene"], "series": [{"series": "addition to dangling bonds, as the face changes (reaction: SiCl₂(g) → SiCl₂*; crystal: 4H-SiC; cover of the other sites: H; other atom's group: H)", "what_changes": "the face", "here": "(0001) with bilayer steps, at a bare C atom at a step's edge"}, {"series": "addition to dangling bonds, as the reaction changes (crystal: 4H-SiC; face: (0001) with bilayer steps; cover of the other sites: H; other atom's group: H; at a bare C atom at a step's edge)", "what_changes": "the reaction", "here": "SiCl₂(g) → SiCl₂*"}], "method": {"slab": "The slab has 6 atomic layers, and was built at the bulk's r²SCAN+rVV10 lattice constants. Its lowest two layers are held, as is the underside's ending of H. The top's reconstruction and cover were chosen, and weren't tested against others. For this record DFT relaxed all but the 96 held atoms of the slab's 223 (Si₈₀C₈₀H₆₃), in a periodic cell of 12.30 by 21.30 Å at 90° (2.62 nm²) that is 22.5 Å high.", "dft": "Plane-wave PAW DFT in our DFT code, with a cutoff of 510 eV (around which the plane waves fade out), the single k-point (0.25, 0.25), Gaussian smearing of 0.02 eV and a dipole correction. Each gas is one molecule in a box, at the same cutoff. Structures were converged on r²SCAN+rVV10's own forces, to 0.03 eV/Å unless a doubt says otherwise, by our optimiser, in which a learned potential only chooses the next point. Each energy is then a single point with a search for lower electronic states, magnetic ones included. The values in HSE06-D3(BJ), rev-vdW-DF2, RPBE and ωB97M-V are such single points on r²SCAN+rVV10's structures, and not those methods' own minima or saddles. RPBE has no dispersion term, so can put a state that dispersion binds, as it does a large adsorbed molecule, far too high.", "search": "Paths were searched with the potential PET-MAD (PET-MAD-S 1.6, learned from r²SCAN without spin), with D3(BJ) added. From 1 choice of reacting atoms it relaxed 105 poses with the bonds half made, tried to climb from 12 of them to saddles, and drove the bonds from 10 other starts, and found 11 paths, repeats included. One of the lowest paths was then tried in DFT. A lower path, or another reaction altogether, may exist. Any barrier between the gas and the path's start wasn't searched for in DFT.", "clusters": "A value “on a cluster” is the slab's in ωB97M-V, plus the named method's less ωB97M-V's on C5H17Cl2Si5, which is cut from each structure around the reacting atoms, with H on its 12 cut bonds. A gas is its own cluster. Those runs are our DFT code's, all-electron and scalar-relativistic, with the functionals in x2c-TZVPPall with added diffuse functions, and with no counterpoise correction. CCSD(T) is on restricted Hartree–Fock orbitals, with a frozen core and frozen natural orbitals, in x2c-TZVPPall, and MP2 adds the step to x2c-QZVPPall with diffuse functions, without extrapolating. Whatever the cluster leaves out, such as most of a molecule's binding by dispersion, stays the hybrid's. As a test of the cut, the change from r²SCAN+rVV10 to ωB97M-V in the reaction energy differs by 0.09 eV between cluster and slab, or 5% of that value.", "zero_point_terms": "They are harmonic, from the vibrations of 9 atoms at and around the reacting bonds, with all the others held. Each is for r²SCAN+rVV10's own states, and needn't suit a method whose value is between others.", "warnings": "The optimiser's points go through the program's interface for dynamics, which can warn of a trajectory's energy whenever the search jumps to an unrelated structure. A real change of electronic state at a given structure shows against its single point, and is then listed as a doubt."}, "known_errors": ["This sort of step missed our check against measurements. Against the measured activation energy of acetylene's sticking on Si(001), with zero-point terms added and the lowest of our mechanisms, r²SCAN+rVV10 was 0.50 eV too low (311% of its size). On the same structures the error was 0.48 eV (302%) in HSE06-D3(BJ), 0.41 eV (255%) in rev-vdW-DF2, 0.01 eV (6%) in RPBE. An apparent activation energy of sticking is only a rough measure of the saddle's energy from the gas.", "In 94 random steps of this kind, a second search with two to four times the tries found a path more than 0.1 eV lower, or one with no barrier, in 6, where barriers averaged 1.0 eV. Six slower ones hadn't ended, and neither search can find a mechanism that wasn't among its routes.", "On our structures, mostly of non-metals, VASP's single points repeated 133 of r²SCAN+rVV10's barriers to 0.008 eV on average (1% of their mean size), and 159 reaction energies to 0.012 eV (1%). A finer k-mesh moved such values by under 0.01 eV on average (under 1%), and by 0.17 eV at most.", "Energies are electronic ones, extrapolated to no smearing, with no zero-point, thermal or entropy terms and no spin–orbit coupling. They hold for this slab and coverage, and the slab's size wasn't varied for this case."], "reacting_bonds": {"site_and_mechanism": "one Si atom bonds to the bare site", "bonds_to_form": ["Si224–C30"]}, "outcome": "No barrier was found along this path. DFT followed it downhill to the reacted state. It starts 0.22 eV below the reactants apart, with the gas's nearest atom 3.4 Å from one of the surface's. The gas can also stay whole, as the adsorbed complex, and the barrier from that is unknown.", "values": [{"quantity": "barrier from the path's start to its end", "definition": "No saddle was found, in r²SCAN+rVV10. The other methods didn't test that.", "eV": {"r²SCAN+rVV10": 0.0}}, {"quantity": "adsorption energy", "definition": "The energy of the adsorbed complex less that of the reactants apart. It's negative where the gas binds, before it reacts. Only places near the reacting sites were searched.", "eV": {"r²SCAN+rVV10": -0.36, "CCSD(T) on a cluster": -0.35, "HSE06-D3(BJ)": -0.57, "rev-vdW-DF2": -0.36, "RPBE": 0.14, "ωB97M-V": -0.36}, "agreement": "The slab's 4 methods with dispersion agree on the sign, and span 0.21 eV, or 58% of r²SCAN+rVV10's value. RPBE, without dispersion, has the opposite sign to r²SCAN+rVV10.", "zero_point_term_to_add_eV": {"r²SCAN+rVV10": 0.02}}, {"quantity": "reaction energy", "definition": "The energy of the path's end less that of the reactants apart. It's negative where the step releases energy. The product is the minimum in which this path ends, and may not be the lowest.", "eV": {"r²SCAN+rVV10": -1.79, "CCSD(T) on a cluster": -1.71, "HSE06-D3(BJ)": -2.0, "rev-vdW-DF2": -1.53, "RPBE": -0.72, "ωB97M-V": -1.62}, "agreement": "The slab's 4 methods with dispersion agree on the sign, and span 0.47 eV, or 26% of r²SCAN+rVV10's value. RPBE, without dispersion, has the same sign as r²SCAN+rVV10.", "zero_point_term_to_add_eV": {"r²SCAN+rVV10": 0.05}}], "states": {"about": "All of these are r²SCAN+rVV10's, unless a key names another method. An atom's number is its place in the cell, and a bonded neighbour is any atom within about 1.3 times the sum of the covalent radii, which at a saddle can be a mere contact. Energies count from the surface before the step, with any arriving gas far away. Stiff vibrations are the harmonic ones above 1300 cm⁻¹, of the atoms around the reacting bonds alone. Bader's charges are left out where their basins were doubtful, and on a slab with covalent bonds between like atoms, where their signs can mislead. Löwdin's are on another scale, and are too positive by the electrons that their orbitals miss, as their mean shows. Atoms' moments are Hirshfeld's. A slab's gap and edges are those of the whole thin slab at its k-points, surface states and underside included, so they aren't the material's own. Those points omit Γ, so they can overstate even the slab's gap, and serve only to compare states. Where a molecule has no bound empty level, its LUMO is a state of its box. The dipole is the whole cell's, and is positive where its positive end is on top.", "in_order": [{"state": "the surface before the step", "is": "a minimum", "stiff_vibrations_per_cm": [2177, 2184], "bonded_neighbours_Å": {"C30": "Si15 1.85, Si14 1.85, Si46 1.85"}, "loewdin_charges_e": {"C30": -0.78, "mean of all atoms": 0.04}, "moments_muB": {"cell": 1.0, "C30": 0.61}, "gap_eV": {"r²SCAN+rVV10": 1.69, "HSE06-D3(BJ)": 2.38}, "band_edges_from_the_vacuum_eV": {"r²SCAN+rVV10": {"highest_filled": -5.94, "lowest_empty": -4.25}, "HSE06-D3(BJ)": {"highest_filled": -6.32, "lowest_empty": -3.94}}, "dipole_e_Å": -2.4}, {"state": "the arriving gas", "is": "a molecule of SiCl₂", "bonded_neighbours_Å": {"Si224": "Cl225 2.08, Cl226 2.08"}, "loewdin_charges_e": {"Si224": 0.6, "mean of all atoms": 0.06}, "homo_lumo_gap_eV": {"r²SCAN+rVV10": 3.3, "HSE06-D3(BJ)": 4.12}}, {"state": "the adsorbed complex", "is": "a minimum off the path, the lowest that was found with the gas whole, which may lie at another site", "energy_eV": -0.36, "lengths_Å": {"Si224–H216": 2.2, "Si224–Si54": 3.71}, "stiff_vibrations_per_cm": [2180, 2187], "bonded_neighbours_Å": {"Si54": "H216 1.53, C91 1.87, C90 1.87, C86 1.87", "H216": "Si54 1.53", "Si224": "Cl226 2.10, Cl225 2.10"}, "loewdin_charges_e": {"Si54": 1.03, "H216": -0.14, "Si224": 0.55, "mean of all atoms": 0.04}, "moments_muB": {"cell": 1.0, "C30": 0.61}, "gap_eV": {"r²SCAN+rVV10": 1.71, "HSE06-D3(BJ)": 2.4}, "dipole_e_Å": -2.61}, {"state": "the path's start", "is": "no minimum, but the point from which DFT's free relaxation began, as the potential's search placed it", "energy_eV": -0.22, "lengths_Å": {"Si224–C30": 3.87}}, {"state": "the path's end", "is": "a minimum", "energy_eV": -1.79, "lengths_Å": {"Si224–C30": 1.9}, "stiff_vibrations_per_cm": [2144, 2150], "bonded_neighbours_Å": {"C30": "Si224 1.90, Si14 1.91, Si15 1.91, Si46 1.96", "Si224": "C30 1.90, Cl225 2.07, Cl226 2.07"}, "loewdin_charges_e": {"C30": -0.98, "Si224": 0.83, "mean of all atoms": 0.04}, "moments_muB": {"cell": 1.0, "Si224": 0.57}, "gap_eV": {"r²SCAN+rVV10": 2.18, "HSE06-D3(BJ)": 2.57}, "dipole_e_Å": -2.56}]}, "structures": {"about": "Positions in Å of the reacting groups and the atoms that hold them, with the vacuum along +z. The slab is periodic in its plane, so two bonded atoms may be printed a cell apart. The minima and saddles are r²SCAN+rVV10's.", "the path's start": "Si14 3.06 8.78 12.76; Si15 6.16 8.78 12.76; C30 4.61 9.50 12.07; Si46 4.61 9.75 10.23; Si224 4.61 11.65 15.28; Cl225 6.15 12.46 16.42; Cl226 3.07 13.01 15.61", "the path's end": "Si14 3.05 8.73 12.75; Si15 6.18 8.73 12.75; C30 4.61 9.71 12.26; Si46 4.61 9.79 10.30; Si224 4.61 10.82 13.80; Cl225 6.25 12.03 14.20; Cl226 2.98 12.04 14.19"}, "run_times": ["relaxations with the learned potential PET-MAD and D3(BJ) (223 atoms): 38 s on 8 vCPUs (AMD EPYC).", "search for the step's paths with the learned potential PET-MAD and D3(BJ) (226 atoms): 2,888 s on 16 vCPUs (AMD EPYC).", "r²SCAN+rVV10 relaxation in our DFT code, with the learned potential PET-MAD choosing the steps, 2 runs (223 to 226 atoms): 204 to 371 s each on 16 vCPUs (AMD EPYC, Intel Xeon).", "r²SCAN+rVV10 single point in our DFT code, with a search for lower electronic states, 4 runs (223 to 226 atoms): 138 to 327 s each on 16 vCPUs (AMD EPYC).", "r²SCAN+rVV10 relaxation of a molecule in our DFT code, with the learned potential PET-MAD choosing the steps (3 atoms): 15 s on 8 vCPUs (AMD EPYC).", "r²SCAN+rVV10 single point of a molecule in our DFT code, with a search for lower electronic states (3 atoms): 24 s on 8 vCPUs (AMD EPYC).", "r²SCAN+rVV10 search for saddles and their ends in our DFT code, with the learned potential PET-MAD choosing the steps (226 atoms): 973 s on 16 vCPUs (AMD EPYC).", "rev-vdW-DF2 single point of a molecule in our DFT code, with a search for lower electronic states (3 atoms): 11 s on 8 vCPUs (AMD EPYC).", "RPBE single point of a molecule in our DFT code, with a search for lower electronic states (3 atoms): 6 s on 8 vCPUs (AMD EPYC).", "HSE06-D3(BJ) single point of a molecule in our DFT code, with a search for lower electronic states (3 atoms): 16 s on 8 vCPUs (AMD EPYC).", "ωB97M-V single point of a molecule in our DFT code, with a search for lower electronic states (3 atoms): 31 s on 8 vCPUs (AMD EPYC).", "rev-vdW-DF2 single point in our DFT code, with a search for lower electronic states (223 atoms): 140 s on 16 vCPUs (AMD EPYC).", "RPBE single point in our DFT code, with a search for lower electronic states (223 atoms): 103 s on 16 vCPUs (AMD EPYC).", "HSE06-D3(BJ) single point in our DFT code, with a search for lower electronic states (223 atoms): 28 s on one H200.", "ωB97M-V single point in our DFT code, with a search for lower electronic states (223 atoms): 93 s on one H200.", "rev-vdW-DF2 single points on 2 structures in our DFT code, with a search for lower electronic states (226 atoms): 309 s on 16 vCPUs (AMD EPYC).", "RPBE single points on 2 structures in our DFT code, with a search for lower electronic states (226 atoms): 285 s on 16 vCPUs (AMD EPYC).", "HSE06-D3(BJ) single points on 2 structures in our DFT code, with a search for lower electronic states (226 atoms): 58 s on one H200.", "ωB97M-V single points on 2 structures in our DFT code, with a search for lower electronic states (226 atoms): 166 s on one H200.", "r²SCAN+rVV10 force constants by finite differences in our DFT code, 3 runs (223 to 226 atoms): 956 to 2,554 s each on 16 vCPUs (AMD EPYC).", "r²SCAN+rVV10 force constants by finite differences in our DFT code (3 atoms): 42 s on 8 vCPUs (AMD EPYC).", "single points of a molecule or a capped cluster in HSE06-D3(BJ), ωB97M-V, r²SCAN+rVV10, in a triple-zeta basis, in our DFT code, 4 runs (3 to 29 atoms): 6 to 159 s each on 8 vCPUs (AMD EPYC, Intel Xeon).", "CCSD(T) of a molecule or a capped cluster in a triple-zeta basis, with MP2 in a quadruple-zeta one, in our DFT code (26 atoms): 2,136 s on 16 vCPUs (AMD EPYC).", "CCSD(T) of a molecule or a capped cluster in a triple-zeta basis, with MP2 in a quadruple-zeta one, in our DFT code (3 atoms): 19 s on 8 vCPUs (Intel Xeon).", "CCSD(T) of a molecule or a capped cluster in a triple-zeta basis, with MP2 in a quadruple-zeta one, in our DFT code, 2 runs (29 atoms): 1,485 to 3,492 s each on 32 vCPUs (Intel Xeon)."]}